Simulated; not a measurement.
{"formula": "Ba2Ni(PO4)2", "space_group": "P2_1/c", "property": "electronic permittivity and Born charges", "method": {"name": "HSE06 perturbation theory, with the ions held, on the structure from r²SCAN+U (U = 2.4 eV on Ni), in its magnetic order", "program": "dft", "known_error": "In our tests of HSE06 on 15 magnetic insulators, beside four in which it gave no value or didn't finish, the electronic permittivity was typically 6% from the measured one, and no crystal's mean error was much over 10%, except in two compounds of Eu, whose values were 20 and 51% too high."}, "notes": ["The indices and the reflectance, at normal incidence, hold well below the gap and above the vibrations, and the polarisability is by Clausius and Mossotti's relation. A single permittivity is a mean over directions, and the single index and the reflectance follow from the mean electronic permittivity. The principal indices are listed lowest first, and the birefringence is their spread.", "Tensors have x along a and y in the plane of a and b, and a Born tensor is that of the atom at its site's listed position, with a row for each direction of the field. An element's sites are numbered in the structure's order.", "The structure's stability wasn't tested in HSE06.", "The remaining notes are on the crystal's structure and ground state.", "In our tests on oxides of divalent Mn or Ni, the gap in r²SCAN with a U was mostly too narrow, by up to 1.8 eV.", "r²SCAN+U can choose the wrong magnetic order, or give one to a crystal that really has none."], "values": {"electronic_permittivity": 2.84, "refractive_index": 1.68, "principal_refractive_indices": [1.67, 1.69, 1.692], "birefringence": 0.022, "reflectance_below_the_gap": 0.065, "electronic_polarisability_Å3_per_formula_unit": 17.2, "electronic_permittivity_tensor": [[2.86, 0, 0], [0, 2.79, 0], [0, 0, 2.86]], "born_charges_e": [{"site": "Ba1", "mean": 2.71, "tensor": [[2.64, 0.02, 0.07], [0.16, 2.76, 0.23], [0, 0.19, 2.73]]}, {"site": "Ba2", "mean": 2.71, "tensor": [[2.54, 0.15, 0.07], [0.22, 2.78, -0.01], [0.09, -0.04, 2.8]]}, {"site": "Ni", "mean": 2.17, "tensor": [[2.29, -0.06, -0.02], [-0.14, 1.96, -0.04], [0.03, -0.02, 2.28]]}, {"site": "P1", "mean": 3.29, "tensor": [[3.65, -0.16, -0.13], [-0.08, 2.78, 0.07], [-0.25, 0.07, 3.44]]}, {"site": "P2", "mean": 3.52, "tensor": [[3.53, 0.07, 0.06], [-0.05, 3.53, -0.2], [0.03, -0.26, 3.5]]}, {"site": "O1", "mean": -1.77, "tensor": [[-2.31, 0.07, -0.34], [0.02, -1.38, -0.2], [-0.26, -0.18, -1.61]]}, {"site": "O2", "mean": -1.69, "tensor": [[-1.37, 0.15, 0.16], [0.13, -1.14, 0.04], [0.23, 0.09, -2.57]]}, {"site": "O3", "mean": -1.88, "tensor": [[-1.51, -0.06, -0.45], [-0.01, -1.87, -0.51], [-0.45, -0.54, -2.26]]}, {"site": "O4", "mean": -1.77, "tensor": [[-1.69, -0.08, 0.25], [-0.05, -2.0, 0.28], [0.22, 0.26, -1.62]]}, {"site": "O5", "mean": -1.82, "tensor": [[-2.53, 0.01, 0], [0.02, -1.52, -0.16], [-0.01, -0.14, -1.42]]}, {"site": "O6", "mean": -1.84, "tensor": [[-1.57, -0.25, 0.13], [-0.42, -2.62, -0.02], [0.07, -0.16, -1.34]]}, {"site": "O7", "mean": -1.78, "tensor": [[-2.12, -0.22, -0.05], [-0.27, -1.71, 0.12], [-0.03, 0.12, -1.5]]}, {"site": "O8", "mean": -1.84, "tensor": [[-1.54, -0.3, 0.25], [-0.35, -1.57, 0.68], [0.33, 0.67, -2.42]]}]}, "structure": {"cell": {"a": 5.325, "b": 8.826, "c": 16.908, "beta": 107.63}, "sites": [["Ba", "4e", 0.029, 0.1536, 0.2699], ["Ba", "4e", 0.1786, 0.7044, 0.981], ["Ni", "4e", 0.4081, 0.0105, 0.1335], ["P", "4e", 0.1902, 0.0851, 0.9214], ["P", "4e", 0.4185, 0.113, 0.6665], ["O", "4e", 0.0946, 0.6349, 0.6265], ["O", "4e", 0.2269, 0.0848, 0.0141], ["O", "4e", 0.2433, 0.0291, 0.5892], ["O", "4e", 0.2407, 0.5711, 0.3873], ["O", "4e", 0.2921, 0.6141, 0.8335], ["O", "4e", 0.3095, 0.2233, 0.1666], ["O", "4e", 0.3874, 0.1939, 0.8999], ["O", "4e", 0.3918, 0.0315, 0.7447]], "relaxed_in": "r²SCAN+U (U = 2.4 eV on Ni)", "starting_structure": "a measured one from the Crystallography Open Database"}, "ground_state": {"method": "r²SCAN+U", "program": "dft", "energy_above_hull_meV_per_atom": 19, "magnetic_order": "antiferromagnetic"}, "run_times": {"this_property": ["HSE06 single point (104 atoms, 4 k-points, spin-polarised): 4.6 min on 16 vCPUs (AMD EPYC).", "HSE06 DFPT permittivity and Born charges with their ground state (104 atoms, 4 k-points, further k-points of its own for the field's response, spin-polarised): 44 min on 32 vCPUs (AMD EPYC).", "Together these used 25 vCPU-hours."]}}